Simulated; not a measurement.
{"material": "amorphous SiO₂/largely crystalline HfO₂ with an oxide layer of 75% Ti and 25% Tc", "family": "dipole layers between amorphous silica and largely crystalline hafnia", "design": {"dopant": "Tc", "codopant": "Ti", "share": 75}, "added_cations_1e14_per_cm2": {"Tc": 1.81, "Ti": 5.44}, "method": "Learned potentials made this structure. NEP89 quenched the two films, and PET-MAD relaxed them, and then, with every mass set to 25 u, melted the middle of the stack at 5000 K, held it at 3200 K for 4.5 ps, cooled it to 1400 K in 9 ps and then to 100 K, and relaxed it. r²SCAN at 500 eV (PAW, Γ point, dipole correction) then relaxed it for up to 12 steps, towards 0.12 eV/Å. Atoms tagged 0 stayed where the potentials put them, and those tagged 2 moved as one body. The undoped stacks' and crystalline oxides' values were calculated beforehand in the DFT code, with the same PAW files. A threshold shift is the vacuum step of a blank, which is the same stack with a layer of HfO₂, less this stack's. In trials with Tc alone, no chain of bonds joined the silica to the hafnia in 8 of 11 cells. The shift of such a cell is that of two separate faces with the oxide between them, and not of a bonded gate stack.", "check_against_measurements": "This method missed its check: for six elements, differences between mean shifts were 0.32 V off, where 0.25 was allowed and predicting no change gives 0.44. That supports a large change's direction, and not its size. The other quantities are unchecked. No measured shift was compared for Tc. Measured with Ti alone, in other stacks: about +0.25 V for 1 nm of its oxide (Maeng et al., Applied Physics Letters 96, 082905, 2010).", "limits": "There is no silicon channel, gate metal or fixed charge, and the layer was put at the interface by hand. The potentials have no explicit long-range electrostatics. PET-MAD's energies favour large dipoles more than r²SCAN's do, so it probably exaggerates differences between layers. The slab's free faces can set its gap. The melt's height is fixed by an assumed volume for each oxide, which the added thickness mostly repeats.", "note": "This is one small glass. Its step scatters from glass to glass by 0.6 to 1.2 V, depending on the layer, so only the mean of many is a prediction. A state's shares are as the DFT code divides it among the atoms, and another division would give other shares.", "zero_of_the_shifts": "The blank only adds HfO₂ to HfO₂, which should shift nothing, yet its vacuum step lies 0.26 ± 0.05 V from that of the stack with no layer, for an unknown cause. So the zero of these shifts is unsure by about that much, and those from the blank were mostly more negative than the measured ones.", "threshold_shift_of_all_cells_V": {"mean": -0.349, "standard_error": 0.079, "cells": 114, "mean_from_the_stack_with_no_layer": -0.101}, "r2SCAN": {"vacuum_step_hafnia_less_silica_eV": -2.044, "slab_gap_eV": 2.542, "highest_filled_state_shares": {"O": 0.95, "Si": 0.01, "Hf": 0.03, "Tc": 0.0, "Ti": 0.01}, "lowest_empty_state_shares": {"O": 0.49, "Si": 0.0, "Hf": 0.01, "Tc": 0.48, "Ti": 0.02}, "threshold_shift_V": 0.899, "largest_force_left_eV_per_angstrom": 0.873, "dopants": {"Tc": {"effective_coordination_number": 3.69, "oxygen_bond_angstrom": 1.723, "share_of_its_oxygens_on_Si": 0.0, "share_of_its_oxygens_on_Hf": 0.38}, "Ti": {"effective_coordination_number": 4.63, "oxygen_bond_angstrom": 1.886, "share_of_its_oxygens_on_Si": 0.4, "share_of_its_oxygens_on_Hf": 0.35}}, "Si_O_Si_bridges": 43, "oxygens_on_one_Si": 10, "O_O_bonds": 0}, "structure_from_the_learned_potentials": {"cell_angstrom": [10.5, 10.5, 30.0], "elements": "O O O O O O O O O Si O O Si Si O Si Si Si O O O O O O O Si O O O O O Si O O O O O O O O O O Si Si Si O Si O O O Si O O O Si Si O O Si Si Si O Si O Si Si O O Si O Si Si O Hf O O Hf Hf Hf O O Hf Hf O O O O Hf O O O O Hf Hf Hf Hf Hf O O O O Hf Hf O O O Hf O Hf O O O Hf Hf O O Hf O O Hf O Hf O O O Hf Hf O O O O O O Hf O O O O O O O O O O O Tc Ti O Ti Ti O O O O O O O Ti O O O Ti Ti O Tc O O O O O O", "tags": "011011101101010001010010001001110010000111001101111111010001000001001111211122121221111211221111112221122222122211212222221212211111221222121111111111111111111111111111111", "positions_angstrom": [[2.528, 2.356, 7.967], [2.553, 7.828, 11.314], [9.425, 9.984, 11.186], [9.384, 2.866, 5.694], [2.465, 1.756, 12.461], [0.692, 3.745, 12.686], [9.15, 9.804, 13.92], [5.701, 1.542, 8.352], [4.128, 1.845, 10.41], [2.392, 8.481, 9.822], [9.777, 0.232, 5.964], [9.81, 7.665, 10.246], [1.121, 2.605, 8.741], [10.118, 10.168, 12.669], [4.651, 5.591, 5.425], [5.046, 5.304, 8.579], [5.757, 1.38, 6.74], [10.047, 9.248, 9.889], [10.267, 6.33, 7.78], [7.489, 2.637, 13.365], [6.161, 8.542, 8.082], [0.676, 4.146, 8.585], [0.913, 9.179, 12.822], [8.3, 8.687, 6.413], [2.06, 7.514, 8.565], [2.782, 2.344, 6.349], [4.238, 10.244, 12.098], [6.246, 7.569, 5.639], [6.214, 5.723, 7.547], [7.446, 6.855, 11.286], [1.159, 9.542, 9.862], [8.984, 6.471, 10.979], [2.756, 3.814, 5.661], [6.211, 10.37, 6.265], [6.703, 2.182, 10.781], [10.495, 1.789, 7.9], [9.468, 9.701, 8.419], [2.093, 6.323, 6.256], [4.251, 1.66, 6.126], [3.817, 9.082, 9.346], [1.04, 2.284, 10.342], [6.019, 8.969, 10.593], [6.706, 8.83, 6.585], [8.045, 3.649, 6.281], [1.991, 7.959, 12.856], [5.035, 2.111, 12.833], [3.29, 5.213, 6.243], [3.123, 8.235, 14.004], [10.486, 1.243, 12.65], [4.892, 6.668, 9.484], [3.91, 1.343, 11.948], [5.433, 4.001, 9.44], [6.785, 0.186, 12.474], [9.37, 6.01, 12.498], [1.117, 7.121, 7.294], [6.579, 1.794, 12.368], [1.428, 1.684, 5.7], [7.371, 4.934, 5.453], [9.78, 4.975, 8.546], [1.013, 2.304, 11.992], [6.162, 5.963, 5.942], [6.855, 2.518, 6.304], [9.676, 9.382, 6.848], [8.59, 4.231, 7.721], [10.389, 1.69, 6.268], [5.236, 8.276, 9.371], [3.717, 4.89, 7.773], [0.492, 8.458, 6.603], [3.594, 7.823, 15.523], [9.177, 5.202, 10.01], [5.492, 2.402, 9.711], [5.72, 9.524, 12.078], [3.561, 9.1, 24.575], [3.791, 4.231, 19.245], [0.254, 2.739, 20.534], [5.296, 3.028, 18.145], [1.812, 2.7, 24.145], [1.812, 7.949, 24.143], [0.146, 4.005, 18.912], [7.063, 6.659, 24.512], [3.492, 2.569, 20.249], [3.561, 5.285, 23.045], [5.312, 7.948, 24.144], [5.979, 0.271, 16.308], [7.888, 6.212, 18.408], [1.321, 6.516, 13.233], [5.353, 5.541, 18.774], [0.065, 0.035, 23.044], [10.217, 8.038, 20.427], [0.221, 5.491, 15.543], [0.059, 3.85, 24.569], [5.31, 9.415, 22.756], [1.769, 1.255, 20.428], [5.26, 1.319, 20.358], [5.291, 6.949, 20.372], [8.9, 9.695, 20.092], [7.059, 4.304, 18.648], [6.924, 5.648, 20.911], [0.062, 6.661, 24.511], [3.563, 1.41, 24.518], [1.812, 4.164, 22.753], [6.394, 7.195, 17.154], [3.462, 9.236, 18.595], [8.814, 9.419, 22.752], [1.814, 1.437, 22.564], [8.815, 6.69, 22.557], [8.812, 2.698, 24.138], [0.063, 9.102, 24.569], [8.629, 2.29, 20.673], [7.059, 3.848, 24.565], [5.308, 1.436, 22.558], [7.063, 1.409, 24.508], [8.76, 6.472, 20.308], [1.535, 7.18, 20.41], [5.312, 6.687, 22.56], [0.617, 2.14, 18.041], [5.31, 2.698, 24.139], [8.811, 4.167, 22.75], [8.817, 1.439, 22.556], [0.061, 5.284, 23.043], [1.814, 6.686, 22.56], [7.062, 0.032, 23.043], [0.025, 0.141, 20.998], [3.562, 3.851, 24.571], [7.585, 8.142, 20.292], [7.061, 5.284, 23.043], [3.562, 0.033, 23.049], [0.277, 5.555, 20.708], [5.327, 8.088, 18.624], [2.056, 4.517, 18.531], [3.712, 5.494, 20.817], [4.808, 0.485, 18.58], [1.815, 9.413, 22.752], [8.813, 7.951, 24.14], [7.131, 0.328, 20.934], [3.562, 6.659, 24.515], [0.062, 1.409, 24.515], [5.309, 4.165, 22.749], [3.471, 8.04, 20.401], [7.062, 9.1, 24.568], [6.681, 2.882, 20.23], [3.541, 1.479, 16.285], [8.763, 4.235, 19.895], [10.477, 8.082, 16.028], [6.352, 5.254, 13.548], [10.402, 0.595, 17.419], [8.892, 8.65, 15.34], [7.678, 8.605, 16.705], [7.071, 3.967, 14.578], [1.024, 6.843, 16.841], [8.813, 1.117, 19.174], [3.434, 9.013, 16.631], [3.597, 0.206, 20.985], [7.019, 5.125, 16.429], [8.912, 3.709, 17.52], [9.079, 0.952, 16.45], [1.93, 10.487, 18.932], [7.083, 6.849, 13.096], [8.821, 4.376, 14.743], [9.904, 9.602, 18.274], [8.193, 7.185, 14.568], [9.007, 5.18, 16.497], [0.118, 5.225, 13.624], [1.844, 7.591, 18.467], [5.126, 1.632, 16.776], [5.862, 2.798, 15.666], [10.307, 5.836, 17.934], [2.609, 6.611, 16.011], [1.013, 0.097, 16.279], [5.934, 8.262, 13.076], [5.117, 7.282, 15.661]]}, "structure_after_r2SCAN": {"cell_angstrom": [10.5, 10.5, 30.0], "elements": "O O O O O O O O O Si O O Si Si O Si Si Si O O O O O O O Si O O O O O Si O O O O O O O O O O Si Si Si O Si O O O Si O O O Si Si O O Si Si Si O Si O Si Si O O Si O Si Si O Hf O O Hf Hf Hf O O Hf Hf O O O O Hf O O O O Hf Hf Hf Hf Hf O O O O Hf Hf O O O Hf O Hf O O O Hf Hf O O Hf O O Hf O Hf O O O Hf Hf O O O O O O Hf O O O O O O O O O O O Tc Ti O Ti Ti O O O O O O O Ti O O O Ti Ti O Tc O O O O O O", "tags": "011011101101010001010010001001110010000111001101111111010001000001001111211122121221111211221111112221122222122211212222221212211111221222121111111111111111111111111111111", "positions_angstrom": [[2.528, 2.356, 7.967], [2.643, 7.903, 11.136], [9.535, 10.06, 11.156], [9.384, 2.866, 5.694], [2.641, 1.884, 12.483], [0.788, 3.798, 12.529], [9.307, 9.796, 13.882], [5.701, 1.542, 8.352], [4.23, 1.853, 10.423], [2.44, 8.586, 9.69], [9.777, 0.232, 5.964], [9.964, 7.748, 10.178], [1.121, 2.605, 8.741], [10.265, 10.199, 12.617], [4.651, 5.591, 5.425], [5.046, 5.304, 8.579], [5.757, 1.38, 6.74], [10.138, 9.331, 9.846], [10.267, 6.33, 7.78], [7.799, 2.732, 13.093], [6.161, 8.542, 8.082], [0.676, 4.146, 8.585], [1.036, 9.198, 12.719], [8.3, 8.687, 6.413], [2.06, 7.514, 8.565], [2.782, 2.344, 6.349], [4.425, 10.339, 12.189], [6.246, 7.569, 5.639], [6.214, 5.723, 7.547], [7.551, 6.985, 11.208], [1.233, 9.671, 9.748], [9.089, 6.612, 10.91], [2.756, 3.814, 5.661], [6.211, 10.37, 6.265], [6.846, 2.247, 10.628], [10.495, 1.789, 7.9], [9.468, 9.701, 8.419], [2.093, 6.323, 6.256], [4.251, 1.66, 6.126], [3.86, 9.166, 9.202], [1.123, 2.246, 10.329], [5.99, 8.961, 10.588], [6.706, 8.83, 6.585], [8.045, 3.649, 6.281], [2.121, 7.994, 12.66], [5.279, 2.22, 12.755], [3.29, 5.213, 6.243], [3.364, 8.262, 13.649], [10.678, 1.256, 12.675], [4.875, 6.682, 9.472], [4.085, 1.426, 11.978], [5.437, 4.024, 9.448], [6.996, 0.274, 12.313], [9.468, 6.38, 12.492], [1.117, 7.121, 7.294], [6.801, 1.874, 12.208], [1.428, 1.684, 5.7], [7.371, 4.934, 5.453], [9.78, 4.975, 8.546], [1.166, 2.317, 11.961], [6.162, 5.963, 5.942], [6.855, 2.518, 6.304], [9.676, 9.382, 6.848], [8.59, 4.231, 7.721], [10.389, 1.69, 6.268], [5.229, 8.284, 9.348], [3.717, 4.89, 7.773], [0.492, 8.458, 6.603], [3.88, 7.861, 15.132], [9.261, 5.272, 10.04], [5.548, 2.431, 9.674], [5.896, 9.607, 12.054], [3.816, 9.177, 23.836], [3.957, 4.367, 18.467], [0.501, 2.905, 19.915], [5.527, 3.016, 17.767], [2.066, 2.776, 23.406], [2.067, 8.025, 23.404], [0.384, 4.194, 18.33], [7.318, 6.736, 23.772], [3.647, 2.732, 19.538], [3.816, 5.361, 22.306], [5.567, 8.024, 23.404], [5.71, 0.167, 15.34], [8.082, 6.313, 17.716], [1.492, 6.543, 13.027], [5.517, 5.648, 18.098], [0.32, 0.112, 22.305], [10.535, 8.199, 19.678], [0.503, 5.388, 15.326], [0.314, 3.927, 23.83], [5.565, 9.492, 22.016], [1.981, 1.422, 19.673], [5.531, 1.566, 19.601], [5.44, 6.991, 19.708], [9.195, 9.831, 19.162], [7.24, 4.41, 18.129], [7.157, 5.782, 20.137], [0.317, 6.737, 23.772], [3.818, 1.487, 23.778], [2.067, 4.241, 22.014], [6.729, 7.469, 16.65], [3.683, 9.345, 18.127], [9.069, 9.496, 22.012], [2.069, 1.514, 21.824], [9.07, 6.766, 21.818], [9.066, 2.774, 23.399], [0.318, 9.179, 23.83], [8.944, 2.356, 19.965], [7.314, 3.925, 23.825], [5.563, 1.512, 21.818], [7.318, 1.486, 23.769], [9.079, 6.62, 19.569], [1.789, 7.244, 19.765], [5.566, 6.764, 21.821], [1.165, 2.356, 17.542], [5.565, 2.775, 23.399], [9.066, 4.244, 22.011], [9.072, 1.516, 21.816], [0.316, 5.36, 22.304], [2.069, 6.763, 21.821], [7.317, 0.109, 22.303], [0.214, 0.295, 20.244], [3.817, 3.928, 23.832], [7.969, 8.289, 19.495], [7.316, 5.361, 22.304], [3.817, 0.11, 22.31], [0.53, 5.64, 20.116], [5.553, 8.246, 18.119], [2.232, 4.91, 17.798], [3.894, 5.552, 20.102], [5.156, 0.543, 17.853], [2.07, 9.489, 22.012], [9.068, 8.027, 23.4], [7.446, 0.457, 20.133], [3.816, 6.736, 23.776], [0.317, 1.486, 23.776], [5.564, 4.242, 22.01], [3.675, 8.133, 19.89], [7.317, 9.177, 23.829], [7.002, 3.016, 19.732], [3.72, 1.941, 15.791], [9.017, 4.38, 19.296], [10.894, 8.042, 15.588], [6.542, 5.39, 13.297], [10.9, 0.93, 16.692], [9.251, 8.819, 15.411], [7.872, 9.08, 16.614], [7.302, 4.077, 14.277], [1.397, 6.797, 16.431], [9.192, 1.299, 18.361], [3.691, 9.088, 16.168], [3.872, 0.313, 20.167], [7.176, 4.966, 16.013], [9.24, 3.9, 17.001], [9.698, 1.6, 15.758], [2.105, 10.609, 18.205], [7.384, 6.958, 13.048], [9.021, 4.648, 14.311], [10.196, 9.831, 17.233], [8.313, 7.202, 14.953], [9.171, 5.45, 16.089], [0.268, 5.283, 13.434], [2.197, 7.759, 17.893], [5.3, 1.56, 16.187], [6.315, 2.683, 15.343], [10.434, 6.15, 17.636], [2.965, 6.587, 15.586], [1.483, 0.422, 15.533], [6.306, 8.411, 13.074], [5.4, 7.34, 15.239]]}, "run_times": ["melt and quench of 2 cells with the learned potential PET-MAD, 64 runs (171 atoms): 2,274 to 5,690 s each on 4 vCPUs (AMD EPYC, Intel Xeon).", "r²SCAN relaxation, 128 runs (171 atoms): 137 to 883 s each on 16 vCPUs (AMD EPYC, Intel Xeon).", "HSE06 single point, 3 runs (171 atoms): 1,009 to 1,162 s each on 16 vCPUs (AMD EPYC)."]}